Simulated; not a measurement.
{"property": "hyperfine couplings of a paramagnetic defect, as ESR and ENDOR would see them", "host": "wurtzite ZnO", "formula": "ZnO", "defect": "Li on a site of Zn next to Na on a site of Zn", "symbol": "Li_Zn–Na_Zn", "charge": -1, "spin_S": "1/2", "method": "Every coupling is calculated by DFT, and not measured, in the plane-wave PAW program VASP 6.6.1 (a patched build), with the tensors as in Szász, Hornos, Marsman and Gali (Phys. Rev. B 88, 075202). Each is under its method's name: the screened hybrid HSE06; DD-PBE0, an unscreened hybrid with a share of 1/ε∞ = 0.229 of exact exchange (with ε∞ from r²SCAN in our DFT code); the meta-GGA r²SCAN; or the GGA PBEsol. With less exact exchange a trapped carrier tends to spread further. The cell has 140 sites, on r²SCAN's lattice from our DFT code, with the Γ point alone, a cutoff of 435 eV and the PAW files Li_sv_GW, Na_pv, O and Zn_GW. The starting structure and the spin came from an earlier search over sites, shapes and spins, in r²SCAN and HSE06 in our DFT code. HSE06 relaxed it at that spin, aiming at forces under 0.05 eV/Å. Each method was then made self-consistent at that one structure and spin, from HSE06's orbitals. To show the one k-point's error, which is probably smaller in the hybrids, PBEsol was also run on a 2×2×2 Monkhorst–Pack mesh. The contact term includes VASP's perturbative term for the core's polarisation at O, which VASP finds with a GGA's potential in every method. It leaves out the frozen core's polarisation at Na and Zn. The calculation is scalar-relativistic, with no spin–orbit coupling, and so has no g shift and no orbital term. It has no vibrations either. Nuclear spins, moments and abundances are from EasySpin's table, after Stone (IAEA INDC(NDS)-0658 and 0650). For Zn the quadrupole moment is from Stone's later table (INDC(NDS)-0833).", "lab_check": "For nuclei other than transition-metal guests' own, the method passed its check against 73 measured couplings of 45 centres: HSE06's median error in a coupling's size was 7%, with 65 within 30%. DD-PBE0's was 7%, r²SCAN's 10% and PBEsol's 19%. HSE06's median error in 16 measured quadrupole couplings' sizes was 8%, and 58 of 71 centres had the point group of their source's model. Signs weren't checked, and many of the measured values were read from abstracts or from others' tables. Another 8 measured centres have no finished calculation.", "known_error": "In tests in HSE06 on a few centres, the largest coupling of the atom with the most spin changed by up to 7% in a cell twice as large (5 centres, in SiC, AlN, Si₃N₄ and HfO₂), by up to 3% with a higher cutoff and finer grids (9 centres), and by under 1% when relaxed further (10). In the first two of those tests, weaker couplings changed by up to 11% and 6%. All of those were at the Γ point. For five more centres in smaller cells of InGaZnO₄, In₂O₃ and ZnO, three of them at a mean-value point, the higher cutoff and finer grids changed none by over 4%. In narrower gaps the spin reaches further, and the errors are larger: for Se⁺ in Si, in PBEsol, 512 sites on a mesh changed the nearest Si's coupling by about 20%, and a weaker one by over a factor of two. Each PAW file was tested on a few small radicals or free ions, against all-electron X2C in PySCF in the same functional, with the coupling's operator by our own code. Each isotope below has VASP's error in a for the worst test with s-like spin, and for the worst with pure p or d spin, whose a comes from polarisation alone, where there was such a test. Those errors are percentages of the all-electron HSE06 value, and a positive one lies on the side away from zero. With p or d spin, much of r²SCAN's and PBEsol's difference from HSE06 in a is this error in the core's treatment, so b and the atoms' spins compare the functionals more fairly. The field gradients weren't tested in that way. Quadrupole couplings of B, Zn, Ga, Ge and In may be somewhat off. Searching 61 defects again, with three times the random moves, found a lower state at 7 of their 183 stable charges (4%).", "definitions": "Couplings are for H = S·A·I, with the state's whole spin S, and include the sign of the isotope's magnetic moment. The isotropic part a is the contact term. The axial part b is half of the dipolar principal value of largest size, so an axial tensor has a + 2b along its axis and a − b across it. At g = 2, 28.0 MHz splits a line by 1 mT. Vzz is the electric field gradient's principal value of largest size, and η is |Vxx − Vyy|/|Vzz|. In the methods other than HSE06, b and Vzz are from the principal values whose axes lie nearest to HSE06's. An atom's spin is the net spin, in electrons, of all the space that is nearer to it than to any other atom, so a vacancy's is shared among its neighbours. The parts by angular momentum are those within its PAW sphere, which misses much of a diffuse orbital and can take in some of a neighbour's. Places are in Å from the defect's middle. They and the axes are in the Cartesian frame of the primitive cell below. A small v is a vacancy.", "notes": ["The quadrupole coupling of Li may be somewhat too large. "], "structure_in_HSE06": {"in_words": "One Li lies on a 4-fold site of Zn, with 4 O at 1.92 to 2.04 Å. One Na lies on a 4-fold site of Zn, with 4 O at 2.15 to 2.28 Å. Those two atoms are 3.29 Å apart.", "atoms_as_element_x_y_z_spin": ["Li -1.64 0.04 0.03 0.00", "Na 1.64 -0.04 -0.03 0.01", "O -1.52 1.82 -0.66 0.00", "O -1.53 -0.06 1.95 0.00", "O -3.12 -1.00 -0.66 0.05", "O -0.20 -1.15 -0.78 0.85", "O 1.69 2.00 -0.73 0.01", "O 1.69 -0.07 2.14 0.01", "O 3.43 -1.08 -0.72 0.01"]}, "spin_on_all_atoms_by_element": {"HSE06": {"Li": 0.0, "Na": 0.01, "O": 0.98, "Zn": 0.01}, "DD-PBE0": {"Li": 0.0, "Na": 0.01, "O": 0.97, "Zn": 0.01}, "r²SCAN": {"Li": 0.0, "Na": 0.01, "O": 0.91, "Zn": 0.09}, "PBEsol": {"Li": 0.0, "Na": 0.01, "O": 0.86, "Zn": 0.13}, "PBEsol on the mesh": {"Li": 0.0, "Na": 0.01, "O": 0.87, "Zn": 0.13}}, "isotopes": {"²³Na": {"I": "3/2", "γ/2π_MHz/T": 11.269, "Q_barn": 0.104, "natural_abundance_percent": 100.0, "tests_on_radicals": {"with s-like spin": {"all_electron_a_in_HSE06_MHz": 877, "VASP's_error_percent": {"HSE06": -3, "r²SCAN": -13, "PBEsol": -3}}}}, "⁷Li": {"I": "3/2", "γ/2π_MHz/T": 16.548, "Q_barn": -0.04, "natural_abundance_percent": 92.41, "tests_on_radicals": {"with s-like spin": {"all_electron_a_in_HSE06_MHz": 385, "VASP's_error_percent": {"HSE06": -5, "r²SCAN": -7, "PBEsol": -4}}}}, "¹⁷O": {"I": "5/2", "γ/2π_MHz/T": -5.774, "Q_barn": -0.0256, "natural_abundance_percent": 0.038, "tests_on_radicals": {"with s-like spin": {"all_electron_a_in_HSE06_MHz": -275, "VASP's_error_percent": {"HSE06": 3, "r²SCAN": 15, "PBEsol": 6}}, "with pure p spin": {"all_electron_a_in_HSE06_MHz": -58.8, "VASP's_error_percent": {"HSE06": 5, "r²SCAN": 69, "PBEsol": 19}}, "VASP's_error_in_b_in_HSE06_percent": 2}}, "⁶⁷Zn": {"I": "5/2", "γ/2π_MHz/T": 2.669, "Q_barn": 0.122, "natural_abundance_percent": 4.1, "tests_on_radicals": {"with s-like spin": {"all_electron_a_in_HSE06_MHz": 577, "VASP's_error_percent": {"HSE06": -2, "r²SCAN": -1, "PBEsol": 0}}, "VASP's_error_in_b_in_HSE06_percent": 3}}}, "about_the_shells": "No symmetry was imposed on the runs. The approximate point group has those of the crystal's operations that keep the nearby atoms within 0.07 Å (0.2 Å in a flexible network, if its bonds match), and the main spins and their couplings within 15%, in HSE06 or on a mesh if one was run. Spins and tensors are averaged over it, since the supercell and its k-point often have less symmetry than the defect. Where they split like nuclei by more than that, the group found is too low. A shell is the nuclei of one element that lie about as far from the defect's middle and whose principal values match within about 5% of the largest, by symmetry or by chance. Its values are their mean, and its place, neighbours and axis are those of one of them. Only the defect's own atoms, those with the most spin and the most strongly coupled are given, and none that lies nearly as close to the defect's image in the next cell. The values are for one frozen structure, whose spin can be gathered on fewer atoms than ESR finds. A real centre that hops or tunnels between like distortions shows their average, and one on another of the host's sites may differ.", "approximate_point_group": "C1", "shells": [{"nucleus": "²³Na", "count": 1, "role": "the defect's own", "place_Å": "1.64 -0.04 -0.03", "from_the_nearest_atom_with_the_most_spin_Å": 2.28, "neighbours": "4 O at 2.15 to 2.28 Å", "spin_on_each_atom": {"HSE06": 0.014, "DD-PBE0": 0.014, "r²SCAN": 0.006, "PBEsol": 0.006, "PBEsol on the mesh": 0.007}, "spin_in_its_sphere_in_HSE06": {"p": 0.004}, "isotropic_a_MHz": {"HSE06": 0.58, "DD-PBE0": -0.61, "r²SCAN": -8.54, "PBEsol": -4.79, "PBEsol on the mesh": -5.54}, "axial_b_MHz": {"HSE06": 6.5, "DD-PBE0": 6.45, "r²SCAN": 4.08, "PBEsol": 3.02, "PBEsol on the mesh": 3.5}, "principal_values_in_HSE06_MHz": [13.6, -5.95, -5.89], "axis_of_b_in_HSE06": "0.79 0.51 0.33", "quadrupole_coupling_eQVzz/h_MHz": {"HSE06": 5.04, "DD-PBE0": 4.96, "r²SCAN": 2.89, "PBEsol": 2.0, "PBEsol on the mesh": 2.23}, "η_in_HSE06": 0.21}, {"nucleus": "⁷Li", "count": 1, "role": "the defect's own", "place_Å": "-1.64 0.04 0.03", "from_the_nearest_atom_with_the_most_spin_Å": 2.04, "neighbours": "4 O at 1.92 to 2.04 Å", "spin_on_each_atom": {"HSE06": -0.003, "DD-PBE0": -0.003, "r²SCAN": -0.003, "PBEsol": -0.001, "PBEsol on the mesh": -0.002}, "spin_in_its_sphere_in_HSE06": {"p": -0.001}, "isotropic_a_MHz": {"HSE06": -3.38, "DD-PBE0": -3.46, "PBEsol": -1.86, "PBEsol on the mesh": -2.15}, "axial_b_MHz": {"HSE06": 2.73, "DD-PBE0": 2.67, "r²SCAN": 1.59, "PBEsol": 1.12, "PBEsol on the mesh": 1.17}, "principal_values_in_HSE06_MHz": [-6.6, -5.62, 2.09], "axis_of_b_in_HSE06": "0.66 -0.62 -0.42", "quadrupole_coupling_eQVzz/h_MHz": {"HSE06": -0.19, "DD-PBE0": -0.19, "r²SCAN": -0.14, "PBEsol": -0.11, "PBEsol on the mesh": -0.11}}, {"nucleus": "¹⁷O", "count": 1, "role": "the one with the most spin in HSE06", "place_Å": "-0.20 -1.15 -0.78", "neighbours": "2 Zn at 1.99 to 2.01 Å, 1 Li at 2.04 Å and 1 Na at 2.28 Å", "spin_on_each_atom": {"HSE06": 0.847, "DD-PBE0": 0.832, "r²SCAN": 0.531, "PBEsol": 0.38, "PBEsol on the mesh": 0.408}, "spin_in_its_sphere_in_HSE06": {"s": 0.012, "p": 0.673}, "isotropic_a_MHz": {"HSE06": -48.4, "DD-PBE0": -46.6, "r²SCAN": -63.1, "PBEsol": -15.5, "PBEsol on the mesh": -16.3}, "core's_part_of_a_in_HSE06_MHz": 107, "axial_b_MHz": {"HSE06": -125, "DD-PBE0": -123, "r²SCAN": -78.6, "PBEsol": -54.0, "PBEsol on the mesh": -57.2}, "principal_values_in_HSE06_MHz": [-298, 77.2, 75.3], "axis_of_b_in_HSE06": "0.92 0.33 0.22", "quadrupole_coupling_eQVzz/h_MHz": {"HSE06": -14.3, "DD-PBE0": -14.0, "r²SCAN": -7.28, "PBEsol": -3.77, "PBEsol on the mesh": -4.25}, "η_in_HSE06": 0.24}, {"nucleus": "¹⁷O", "count": 1, "place_Å": "-3.12 -1.00 -0.66", "from_the_nearest_atom_with_the_most_spin_Å": 2.92, "neighbours": "1 Li at 1.93 Å and 3 Zn at 1.93 to 1.95 Å", "spin_on_each_atom": {"HSE06": 0.051, "DD-PBE0": 0.055, "r²SCAN": 0.074, "PBEsol": 0.067, "PBEsol on the mesh": 0.069}, "spin_in_its_sphere_in_HSE06": {"s": 0.002, "p": 0.047}, "isotropic_a_MHz": {"HSE06": -9.63, "DD-PBE0": -9.4, "r²SCAN": -11.9, "PBEsol": -5.06, "PBEsol on the mesh": -4.98}, "core's_part_of_a_in_HSE06_MHz": 7.68, "axial_b_MHz": {"HSE06": -9.15, "DD-PBE0": -9.75, "r²SCAN": -12.6, "PBEsol": -10.8, "PBEsol on the mesh": -10.9}, "principal_values_in_HSE06_MHz": [-27.9, -0.6, -0.38], "axis_of_b_in_HSE06": "0.99 -0.06 -0.09", "quadrupole_coupling_eQVzz/h_MHz": {"HSE06": 2.56, "DD-PBE0": 2.55, "r²SCAN": 2.29, "PBEsol": 2.26, "PBEsol on the mesh": 2.31}, "η_in_HSE06": 0.3}, {"nucleus": "⁶⁷Zn", "count": 1, "place_Å": "0.06 -2.97 -0.01", "from_the_nearest_atom_with_the_most_spin_Å": 1.99, "neighbours": "4 O at 1.95 to 1.99 Å", "spin_on_each_atom": {"HSE06": 0.005, "DD-PBE0": 0.006, "r²SCAN": 0.012, "PBEsol": 0.014, "PBEsol on the mesh": 0.015}, "spin_in_its_sphere_in_HSE06": {"s": -0.005, "p": -0.008, "d": 0.017}, "isotropic_a_MHz": {"HSE06": -18.9, "DD-PBE0": -19.0, "r²SCAN": -19.3, "PBEsol": -14.0, "PBEsol on the mesh": -14.7}, "axial_b_MHz": {"HSE06": -1.81, "DD-PBE0": -1.91, "r²SCAN": -2.35, "PBEsol": -2.19, "PBEsol on the mesh": -2.17}, "principal_values_in_HSE06_MHz": [-22.6, -18.0, -16.3], "axis_of_b_in_HSE06": "-0.29 0.11 0.95", "quadrupole_coupling_eQVzz/h_MHz": {"HSE06": 11.9, "DD-PBE0": 11.8, "r²SCAN": 8.71, "PBEsol": 7.23, "PBEsol on the mesh": 7.58}, "η_in_HSE06": 0.16}, {"nucleus": "⁶⁷Zn", "count": 1, "place_Å": "0.06 -1.00 -2.76", "from_the_nearest_atom_with_the_most_spin_Å": 2.01, "neighbours": "4 O at 1.94 to 2.01 Å", "spin_on_each_atom": {"HSE06": 0.007, "DD-PBE0": 0.008, "r²SCAN": 0.015, "PBEsol": 0.017, "PBEsol on the mesh": 0.018}, "spin_in_its_sphere_in_HSE06": {"s": -0.004, "p": -0.007, "d": 0.018}, "isotropic_a_MHz": {"HSE06": -17.7, "DD-PBE0": -17.7, "r²SCAN": -18.4, "PBEsol": -13.3, "PBEsol on the mesh": -14.1}, "axial_b_MHz": {"HSE06": 1.99, "DD-PBE0": 2.11, "r²SCAN": 2.75, "PBEsol": 2.52, "PBEsol on the mesh": 2.71}, "principal_values_in_HSE06_MHz": [-21.0, -18.3, -13.7], "axis_of_b_in_HSE06": "0.70 0.37 -0.62", "quadrupole_coupling_eQVzz/h_MHz": {"HSE06": 12.5, "DD-PBE0": 12.2, "r²SCAN": 6.97, "PBEsol": 5.0, "PBEsol on the mesh": 5.21}, "η_in_HSE06": 0.38}, {"nucleus": "¹⁷O", "count": 1, "place_Å": "-1.55 -3.83 -0.68", "from_the_nearest_atom_with_the_most_spin_Å": 3.0, "neighbours": "4 Zn at 1.95 to 1.99 Å", "spin_on_each_atom": {"HSE06": 0.023, "DD-PBE0": 0.025, "r²SCAN": 0.036, "PBEsol": 0.034, "PBEsol on the mesh": 0.038}, "spin_in_its_sphere_in_HSE06": {"p": 0.022}, "isotropic_a_MHz": {"HSE06": -2.0, "DD-PBE0": -1.78, "r²SCAN": -3.29, "PBEsol": -0.59, "PBEsol on the mesh": -0.75}, "core's_part_of_a_in_HSE06_MHz": 3.64, "axial_b_MHz": {"HSE06": -4.49, "DD-PBE0": -4.8, "r²SCAN": -6.52, "PBEsol": -5.88, "PBEsol on the mesh": -6.24}, "principal_values_in_HSE06_MHz": [-11.0, 2.56, 2.42], "axis_of_b_in_HSE06": "0.69 0.72 0.06", "quadrupole_coupling_eQVzz/h_MHz": {"HSE06": -0.41, "DD-PBE0": -0.44, "r²SCAN": -0.6, "PBEsol": -0.55, "PBEsol on the mesh": -0.54}, "η_in_HSE06": 0.44}, {"nucleus": "⁶⁷Zn", "count": 1, "place_Å": "-4.71 -0.07 -0.05", "from_the_nearest_atom_with_the_most_spin_Å": 4.7, "neighbours": "4 O at 1.95 to 1.99 Å", "spin_on_each_atom": {"HSE06": 0.004, "DD-PBE0": 0.004, "r²SCAN": 0.009, "PBEsol": 0.009, "PBEsol on the mesh": 0.01}, "spin_in_its_sphere_in_HSE06": {"p": 0.002, "d": 0.003}, "isotropic_a_MHz": {"HSE06": -2.15, "DD-PBE0": -2.25, "r²SCAN": -5.67, "PBEsol": -3.25, "PBEsol on the mesh": -2.53}, "axial_b_MHz": {"HSE06": 0.77, "DD-PBE0": 0.85, "r²SCAN": 1.41, "PBEsol": 1.29, "PBEsol on the mesh": 1.32}, "principal_values_in_HSE06_MHz": [-3.07, -2.78, -0.61], "axis_of_b_in_HSE06": "0.77 -0.53 -0.35", "quadrupole_coupling_eQVzz/h_MHz": {"HSE06": -4.67, "DD-PBE0": -4.53, "r²SCAN": -3.89, "PBEsol": -4.3, "PBEsol on the mesh": -4.23}, "η_in_HSE06": 0.5}], "agreement_between_methods": {"about": "Each is against HSE06. The overlap is 1 − Σ|s − s′|/Σ(|s| + |s′|) over all atoms, and is 1 where their spins are the same. The counts and the mean are over the shells above that have a principal value of 5 MHz or more in HSE06, and the mean is of the changes' sizes, in the principal value whose axis lies nearest to that of HSE06's largest. DD-PBE0 has nearly HSE06's share of exact exchange in this host, so their agreement is little test.", "DD-PBE0": {"overlap_of_the_atoms'_spins": 0.98, "shells_with_the_same_sign_of_a": "6 of 7", "same_strongest_shell": true, "mean_change_in_the_largest_principal_value_percent": 3}, "r²SCAN": {"overlap_of_the_atoms'_spins": 0.68, "shells_with_the_same_sign_of_a": "5 of 6", "same_strongest_shell": true, "mean_change_in_the_largest_principal_value_percent": 38}, "PBEsol": {"overlap_of_the_atoms'_spins": 0.53, "shells_with_the_same_sign_of_a": "6 of 7", "same_strongest_shell": true, "mean_change_in_the_largest_principal_value_percent": 35}}, "host_crystal": {"space_group": "P6_3mc", "primitive_cell_Å": ["3.2354 0.0000 0.0000", "-1.6177 2.8020 0.0000", "0.0000 0.0000 5.2115"], "supercell_matrix": [[2, 4, -1], [1, -3, -1], [-4, -3, -1]], "nearest_image_Å": 12.4}, "run_times": ["a rough start in PBEsol or PBEsol+U, an HSE06 relaxation, and the couplings in HSE06 and then in the three other methods, and in PBEsol on a mesh, in VASP (140 atoms): 4,910 s on 32 vCPUs (Intel Xeon)."]}